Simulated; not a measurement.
{"formula": "Sc5ZrZn4", "space_group": "P4/mmm", "property": "orbital make-up of the electronic states", "method": {"name": "r²SCAN, with Löwdin's projections of the states", "program": "our DFT code", "known_error": "In our tests on 61 crystals, our DFT code and VASP agreed within 0.05 eV on a centre and 1 point on a share nine times in ten, but another choice of orbitals often changes a share by 10 to 60% of itself, and typically moves a centre by 0.1 eV, or by 0.3 for an early metal's d and 0.7 for a metal's p."}, "notes": ["Our DFT code projects the states on free atoms' orbitals, made orthogonal by Löwdin's method, and our own script averages over energy, so counts and shares are approximate.", "A shell's centre is the mean energy of the middle 80% of its filled states, over all its element's atoms, and its marks are the means around their 10% and 90% points. Its count includes its share of the bonds, so a formally empty shell has one too.", "In our tests against measurement (in arXiv:1505.05245 and arXiv:2007.11150), r²SCAN put the d states of Zn and Cd 1.6 to 3.2 eV too high.", "Energies are from the Fermi level, and states are counted down to −17 eV. A shell may have gaps between its marks, so its centre is a mean and needn't be a level. Weight in a distant band can pull a mark far out, and the centre too.", "Densities of states are of both spins, and are converged to about 5%, except beside narrow peaks and in dips. Those at the Fermi level are averaged over about 0.1 eV, so beside a steep edge they take in its tail.", "The rest of the states lies in shells that aren't named, such as most elements' outer s, or in no orbital, as between the atoms. Most metals' empty p shells aren't projected on, so their neighbours' counts and shares take in part of that weight.", "The d shell of Sc is wide enough to take in part of the neighbours' states, so its weight in the filled states and at the Fermi level can be too high."], "structure": {"cell": {"a": 3.297, "c": 18.029}, "sites": [["Sc", "1a", 0, 0, 0], ["Sc", "2g", 0, 0, 0.1868], ["Sc", "2g", 0, 0, 0.3767], ["Zr", "1d", 0.5, 0.5, 0.5], ["Zn", "2h", 0.5, 0.5, 0.0941], ["Zn", "2h", 0.5, 0.5, 0.2808]], "relaxed_in": "r²SCAN", "starting_structure": "a calculated one from the Alexandria database"}, "values": {"filled_shells": {"Sc 3d": {"electrons_per_atom": 2.1, "centre_eV": -1.42, "lower_mark_eV": -4.3, "upper_mark_eV": -0.2}, "Zr 4d": {"electrons_per_atom": 3.3, "centre_eV": -0.99, "lower_mark_eV": -2.1, "upper_mark_eV": -0.2}, "Zn 3d": {"electrons_per_atom": 9.9, "centre_eV": -7.23, "lower_mark_eV": -7.4, "upper_mark_eV": -7.1}}, "states_at_the_fermi_level_per_eV_per_atom": 0.86, "mean_states_per_eV_per_atom_in_ranges_from_the_fermi_level": {"−1.5 to 0 eV": 0.82, "−0.3 to 0 eV": 0.85, "0 to 0.3 eV": 0.92, "0 to 1.5 eV": 0.84}, "shares_at_the_fermi_level_percent": {"Sc 3d": 64, "Zr 4d": 15, "Zn 3d": 1, "the rest": 20}, "states_at_the_fermi_level_per_eV_per_atom_of_its_element": {"Sc 3d": 1.11, "Zr 4d": 1.28, "Zn 3d": 0.019}}, "ground_state": {"method": "r²SCAN", "program": "our DFT code", "energy_above_hull_meV_per_atom": 18, "magnetic_order": "none"}, "notes_on_the_results": {"notes": ["Within 1.5 eV of the Fermi level the density of states, per eV and atom and averaged over about 0.1 eV, is highest (1.27) at the upper end of that range. Within 1.5 eV of the Fermi level it is lowest (0.56) at +0.65 eV."]}, "run_times": {"this_property": ["Our DFT code, r²SCAN single point with density of states (10 atoms, 363 k-points, 1,600-point k-mesh for the density of states): 20 s on 16 vCPUs (AMD EPYC)."]}}